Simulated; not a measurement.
{"formula": "In2Ti2O7", "space_group": "C2/m", "property": "relaxed structure and formation energy", "method": {"name": "r²SCAN", "program": "dft", "known_error": "On oxides and halides in our tests, it missed measured formation enthalpies by 0.07 eV per atom and volumes by 1% on average. Its competing phases and elements may have used any of our builds. Put on one zero, their energies agreed within 0.13 meV per atom in nine of ten, but about one magnetic run in fifty ended in another state."}, "notes": ["A learned potential took the relaxation's first steps, and DFT finished it. No distortion of lower symmetry was looked for, except any that an order of spins or orbitals brings, so the crystal may be unstable against one.", "The hull is built from a list of measured and predicted phases of these elements, in the same method. Most of those were relaxed by a learned potential and then loosely by DFT, which in a few left the potential's cell as it was.", "In our tests the cohesive energies of 22 transition metals missed by 0.4 eV per atom on average, and a compound carries its elements' errors in proportion.", "A label such as O1 counts that element's sites, in the structure's order.", "Our list of phases has no other structure of this formula, so none was compared.", "In a wide-gap oxide of Ti, V, Nb, Ta, Mo or W, the gap in r²SCAN is typically 0 to 15% below the measured edge of absorption, by our tests."], "values": {"formation_energy_eV_per_atom": -2.622, "energy_above_hull_meV_per_atom": 33, "cohesive_energy_eV_per_atom": 5.72, "band_gap_eV": 3.8, "gap_is_direct": true, "least_direct_gap_eV": 3.8, "density_g_per_cm3": 4.82, "volume_Å3_per_atom": 13.69, "magnetic_order": "none", "dimensions_of_bonding": 3, "is_polar": false, "nearest_neighbours_Å": {"Ti–O": 1.8, "In–O": 2.12}, "neighbours": {"In": "6 O (2 at 2.12 and 4 at 2.21 Å)", "Ti": "5 O (4 at 1.80 to 1.88 and 1 at 2.30 Å) [TiO₅ trigonal bipyramid]", "O1": "2 Ti at 1.80 Å (180° apart)", "O2": "2 Ti at 1.88 and 2.30 Å and 2 In at 2.21 Å", "O3": "1 Ti at 1.83 Å and 2 In at 2.12 and 2.21 Å"}, "shortest_distances_of_other_pairs_Å": {"Ti–Ti": 3.22, "In–Ti": 3.34, "In–In": 3.41}, "lowest_mixture_of_other_formulas": [{"formula": "TiO2", "space_group": "I4_1/amd", "share_of_atoms": 0.545, "formation_energy_eV_per_atom": -3.326, "structure_is_from": "the Materials Project"}, {"formula": "In2O3", "space_group": "Ia-3", "share_of_atoms": 0.455, "formation_energy_eV_per_atom": -1.851, "structure_is_from": "the Materials Project"}], "energy_above_that_mixture_meV_per_atom": 33}, "structure": {"cell": {"a": 6.493, "b": 9.064, "c": 5.208, "beta": 100.72}, "sites": [["In", "4g", 0, 0.3117, 0], ["Ti", "4i", 0.2501, 0, 0.3994], ["O", "2c", 0, 0, 0.5], ["O", "4i", 0.429, 0, 0.7271], ["O", "8j", 0.2322, 0.1699, 0.2062]], "relaxed_in": "r²SCAN", "before_relaxation": {"source": "a calculated one, made by putting other elements into a structure from the Materials Project or the Crystallography Open Database and relaxing it with the learned potential PET-OMat", "space_group": "C2/m", "cell": {"a": 6.556, "b": 9.17, "c": 5.277, "beta": 100.77}, "sites": [["In", "4g", 0, 0.3121, 0], ["Ti", "4i", 0.2496, 0, 0.3987], ["O", "2c", 0, 0, 0.5], ["O", "4i", 0.4287, 0, 0.7255], ["O", "8j", 0.2318, 0.169, 0.2058]]}}, "notes_on_the_results": {"notes": ["Through its 6 O, In shares edges with 3 In and 2 Ti, and corners with 4 Ti. Through its 5 O, Ti shares edges with 2 In and 1 Ti, and corners with 4 In and 1 Ti (Ti–O–Ti 180°).", "The formation energy is relative to tetragonal In, ω-Ti (lower in r²SCAN than its usual form) and O₂ molecules.", "The TiO₂ in the mixture lies 14 meV per atom below its usual form, which is in space group P4_2/mnm (COD 9001681).", "The relaxed crystal is itself among the listed phases, one from Alexandria.", "No moments survive from a start with parallel spins.", "The band gap is direct, at Γ."]}, "run_times": {"relaxation_and_ground_state": ["The learned potential PET-MAD, first guess at the structure, which DFT may not use (11 atoms): 13 s on 4 vCPUs (Intel Xeon).", "r²SCAN single point, 2 runs (11 atoms): 6 s (64 k-points, spin-polarised) and 7 s (240 k-points) on 4 vCPUs (AMD EPYC).", "r²SCAN relaxation (11 atoms, 64 k-points, 6 steps): 7 s on 4 vCPUs (AMD EPYC).", "r²SCAN single point with band energies (11 atoms, 64 k-points, bands at 125 k-points): 5 s on 16 vCPUs (AMD EPYC).", "r²SCAN single point with band energies (11 atoms, 64 k-points, bands at 28 k-points): 7 s on 4 vCPUs (AMD EPYC).", "Together these used 4.0 vCPU-minutes."]}}